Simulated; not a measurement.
{"formula": "C13H14Cl2CoN2", "space_group": "Imm2", "property": "magnetic ground state among collinear orders", "method": {"name": "r²SCAN+rVV10", "program": "dft", "known_error": "On insulators without a U in our tests, it told rightly whether a magnet has a net moment or is an antiferromagnet in 124 of 135, missed measured ordered moments by 0.4 μB on average, and gave an order to 9 of 22 that really have none. Its competing phases and elements may have used any of our builds. Put on one zero, their energies agreed within 0.13 meV per atom in nine of ten, but about one magnetic run in fifty ended in another state."}, "notes": ["The moments are spins alone, and a site's is that within a sphere whose radius is about 0.4 of its atom's shortest bond.", "Without a U, the gap in r²SCAN+rVV10 of a compound with moments on an open d shell can be several times too narrow."], "caution": "Some of these results are doubtful; see the notes after them.", "structure": {"cell": {"a": 11.464, "b": 12.582, "c": 4.319}, "sites": [["N", "4d", 0, 0.1389, 0], ["H", "4c", 0.4228, 0, 0.4584], ["H", "8e", 0.0713, 0.1376, 0.8584], ["H", "8e", 0.1869, 0.2387, 0.2233], ["H", "8e", 0.1863, 0.3932, 0.5804], ["Co", "2a", 0, 0, 0.244], ["C", "2b", 0, 0.5, 0.8103], ["C", "4d", 0, 0.2292, 0.2018], ["C", "4d", 0, 0.4022, 0.6086], ["C", "8e", 0.1051, 0.2721, 0.3036], ["C", "8e", 0.1045, 0.3582, 0.5048], ["Cl", "4c", 0.1657, 0, 0.5235]], "relaxed_in": "r²SCAN+rVV10", "starting_structure": "a measured one from the Crystallography Open Database"}, "values": {"magnetic_order": "antiferromagnetic", "kind_of_order_is_decided_in_this_method": true, "net_moment_μB_per_formula_unit": 0.0, "site_moments_μB": {"Co": [2.4, -2.4], "Cl": [0.06, -0.06]}, "list_of_orders": [{"order": "the ground state's order (spins opposed in all of the Co–Co pairs at 4.32 Å and half at 8.78 Å)", "energy_meV_per_magnetic_atom": -1.2}, {"order": "spins opposed in none of the Co–Co pairs at 4.32 Å and half at 8.78 Å", "energy_meV_per_magnetic_atom": -0.4}, {"order": "parallel spins", "energy_meV_per_magnetic_atom": 0}, {"order": "spins opposed in none of the Co–Co pairs at 4.32 Å and all at 8.78 Å", "energy_meV_per_magnetic_atom": 0.0}]}, "ground_state": {"method": "r²SCAN+rVV10", "program": "dft", "energy_above_hull_meV_per_atom": 147}, "notes_on_the_results": {"notes": ["By their coarse meshes of k-points, the list's energies can be several meV off.", "Its volume ends 5% smaller than in the measured structure from which it began. The calculation leaves out thermal and zero-point expansion.", "Spins are opposed in all of the Co–Co pairs at 4.32 Å. The spins form alternating (101) layers, 4.0 Å apart.", "This is the lowest state found from five collinear starts. The list's distances and energies, per Co, are from rougher runs with fewer k-points, on the structure relaxed from parallel spins. With the full k-points, and relaxed only where that promised a gain, this state lies 1.2 meV per Co below parallel spins. Relaxing this order promised next to no gain, so its structure is the one to which the parallel start relaxed. The list leaves out the state without moments, which lies at +2424.", "Other spin states of Co were relaxed from the one that is given, of a net 3 μB per Co, with any net moment held. They kept its symmetry, so another distortion could lower them. The state of 1 μB lies 987 meV per Co higher."]}}